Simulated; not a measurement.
{"material": "amorphous Al₅₃Hf₃₆Si₁₁ oxide", "family": "amorphous high-κ oxides", "design": {"base": "Al", "second": "Hf", "second_percent": 36, "third": "Si", "third_percent": 11, "fourth": null, "fourth_percent": 0, "nitrogen": 0}, "nominal_atomic_percent": {"Al": 19.38, "Hf": 13.16, "O": 63.44, "Si": 4.02}, "method": "One cell of this glass, which learned potentials quenched from the melt and DFT then relaxed. One cell's values scatter about the glass's. Springs kept the hot anions from pairing. So fast a quench leaves more disorder than a real glass has, and the composition may really crystallise or unmix. VASP then calculated the cells in r²SCAN+rVV10 at one k-point, without spin. A cell counts as relaxed if no force is over 0.15 eV/Å. A learned potential proposes how the ions follow a strain or a field, and directions in which it slides are pinned. That can leave one cell's modulus a fifth too high. The moduli are Voigt's averages, an upper bound. Neighbours are counted within 1.32 times the cation's usual distance to its three nearest anions, and their means are over the cations. The mean bond length averages each kind of bond's median. The formation energy is from the elements' crystals and molecules, whose runs had their own cutoff and k-meshes, with no correction. The electrons' responses are plain r²SCAN's. The spectrum is of independent electrons on a finer mesh, with the empty bands raised by HSE06's shift. Tauc's line is fitted where α is 30,000 to 200,000 per cm, and no gap is given where it ends well below the cells' lowest transitions. The index is at 633 nm, from ε∞ in a finite field, with that spectrum's dispersion.", "check_against_measurements": {"summary": "Against measurements on dense films and bulk glasses of oxides and oxynitrides, this method's mean error, and its root-mean-square error in a change, were: density 1% low and 5% (45 cases); Young's modulus 18% low and 21% (29 cases); index 1% high and 3% (34 cases); dielectric constant κ 3% low and 37% (76 cases); Tauc gap 13% low and 23% (31 cases, and 1 with no value). Over amorphous materials of all sorts, they were 1% high and 2% for 50 bond lengths, and 1% high and 13% for 53 coordination numbers. No formation energy or thermal conductivity was compared.", "properties": {"density": {"bar": "met", "least_change_taken_as_resolved": "12%"}, "Young's modulus": {"bar": "missed, with an error in a change of 21% (23% among films), against a bar of 11% and 64% for predicting no change", "least_change_taken_as_resolved": "26%"}, "refractive index": {"bar": "missed, with an error in a change of 4.1% among films, against a bar of 3.5% and 19% for predicting no change", "least_change_taken_as_resolved": "7%"}, "dielectric constant κ": {"bar": "missed, with an error in a change of 37% (45% among films), against a bar of 15% and 90% for predicting no change", "least_change_taken_as_resolved": "57%"}, "Tauc gap": {"bar": "missed, with an error in a change of 23%, against a bar of 9% and 39% for predicting no change", "least_change_taken_as_resolved": "26%"}, "mean bond length": {"bar": "missed, with an error in a change of 2.7% among films, against a bar of 2% and 22% for predicting no change", "least_change_taken_as_resolved": "4%"}, "mean coordination number": {"bar": "missed, with an error in a change of 13% (15% among films), against a bar of 10% and 69% for predicting no change", "least_change_taken_as_resolved": "17%"}}}, "atoms_in_the_cell": {"Al": 18, "Hf": 13, "O": 61, "Si": 4}, "density_g_per_cm3": 5.524, "youngs_modulus_gpa": 143.967, "mean_coordination": 4.886, "mean_bond_length_angstrom": 1.928, "formation_energy_ev_per_atom": -3.371, "bulk_modulus_gpa": 117.804, "shear_modulus_gpa": 55.529, "failures": [], "structure_from_the_learned_potential": {"cubic_cell_side_angstrom": 10.555, "positions_angstrom": {"Al": [[2.431, 2.877, 6.411], [6.145, 2.71, 8.386], [7.942, 7.383, 0.905], [8.332, 4.37, 6.86], [2.99, 8.291, 3.188], [7.175, 9.057, 4.701], [3.998, 0.032, 9.752], [10.544, 1.755, 7.399], [9.862, 4.144, 2.147], [7.703, 3.35, 0.473], [10.533, 7.231, 2.409], [5.243, 4.189, 5.115], [9.644, 9.608, 7.591], [5.019, 1.593, 5.662], [7.291, 2.565, 3.611], [6.527, 10.463, 7.516], [3.253, 4.054, 9.113], [9.374, 0.397, 4.929]], "Hf": [[10.207, 7.394, 5.712], [2.504, 9.96, 6.894], [3.456, 7.345, 9.68], [7.39, 0.106, 10.279], [7.713, 5.766, 4.182], [5.15, 2.466, 0.801], [2.236, 4.74, 1.839], [5.095, 7.645, 6.301], [5.191, 5.774, 1.839], [5.411, 9.128, 1.705], [6.352, 5.882, 9.252], [0.272, 3.824, 9.317], [10.144, 7.387, 9.475]], "O": [[6.265, 1.602, 7.004], [5.547, 7.024, 0.178], [4.522, 7.55, 2.636], [9.684, 3.301, 7.484], [10.304, 5.55, 8.83], [3.678, 8.271, 7.66], [7.989, 10.061, 8.406], [7.992, 1.237, 4.408], [0.317, 5.57, 1.856], [5.603, 2.515, 4.279], [6.194, 9.463, 6.158], [8.542, 3.985, 3.283], [7.212, 8.952, 0.711], [9.429, 7.848, 7.607], [6.282, 4.438, 0.364], [3.382, 9.831, 2.389], [9.674, 7.796, 0.975], [1.777, 3.213, 4.84], [8.121, 6.597, 9.904], [9.474, 6.903, 3.794], [6.227, 7.02, 7.703], [6.362, 9.609, 3.306], [5.578, 0.037, 8.969], [3.879, 0.309, 5.792], [1.98, 3.977, 10.42], [1.315, 8.079, 3.005], [1.988, 3.721, 7.921], [3.443, 1.221, 0.519], [0.196, 1.075, 4.149], [0.709, 3.186, 2.505], [1.542, 1.378, 6.713], [9.386, 3.75, 0.448], [8.982, 5.755, 5.985], [6.686, 7.346, 4.922], [2.464, 1.518, 2.919], [0.223, 1.645, 9.211], [3.278, 7.928, 4.937], [4.186, 5.525, 8.936], [7.065, 2.171, 9.841], [7.029, 4.248, 5.6], [5.724, 0.483, 0.928], [7.088, 4.215, 8.188], [4.607, 2.876, 9.317], [7.253, 6.442, 2.187], [3.977, 9.055, 0.023], [2.698, 0.1, 8.66], [2.749, 5.622, 3.578], [5.757, 5.061, 3.638], [3.217, 6.163, 0.909], [6.974, 2.522, 1.852], [10.455, 9.624, 9.241], [4.183, 5.726, 5.762], [1.54, 7.399, 9.648], [9.178, 0.609, 0.406], [9.494, 0.599, 6.709], [4.199, 3.111, 6.258], [0.674, 9.144, 6.496], [8.912, 9.213, 5.048], [4.11, 3.833, 1.798], [1.357, 6.334, 5.755], [1.164, 0.157, 0.879]], "Si": [[2.539, 0.493, 1.688], [2.793, 6.306, 5.039], [0.05, 0.351, 10.258], [1.228, 2.199, 3.725]]}}, "structure_relaxed_by_dft": {"cubic_cell_side_angstrom": 10.54, "positions_angstrom": {"Al": [[2.419, 2.884, 6.395], [6.139, 2.722, 8.37], [7.957, 7.385, 0.931], [8.328, 4.387, 6.875], [2.993, 8.295, 3.202], [7.165, 9.043, 4.675], [3.988, 0.036, 9.732], [10.525, 1.751, 7.386], [9.843, 4.137, 2.145], [7.688, 3.356, 0.465], [10.529, 7.223, 2.42], [5.24, 4.188, 5.116], [9.628, 9.588, 7.582], [5.022, 1.586, 5.648], [7.287, 2.534, 3.577], [6.52, 10.45, 7.503], [3.247, 4.051, 9.094], [9.375, 0.377, 4.914]], "Hf": [[10.198, 7.388, 5.694], [2.501, 9.948, 6.879], [3.442, 7.34, 9.657], [7.376, 0.115, 10.263], [7.698, 5.757, 4.189], [5.14, 2.457, 0.787], [2.233, 4.721, 1.831], [5.097, 7.649, 6.29], [5.169, 5.759, 1.849], [5.405, 9.076, 1.661], [6.346, 5.892, 9.259], [0.264, 3.816, 9.301], [10.111, 7.375, 9.458]], "O": [[6.258, 1.606, 6.998], [5.52, 7.045, 0.193], [4.503, 7.537, 2.642], [9.668, 3.293, 7.466], [10.239, 5.531, 8.809], [3.672, 8.266, 7.656], [7.981, 10.05, 8.395], [7.998, 1.216, 4.38], [0.318, 5.561, 1.871], [5.624, 2.515, 4.281], [6.197, 9.461, 6.137], [8.517, 3.969, 3.278], [7.22, 8.938, 0.688], [9.406, 7.832, 7.589], [6.265, 4.442, 0.367], [3.378, 9.818, 2.381], [9.683, 7.794, 0.988], [1.756, 3.216, 4.827], [8.109, 6.596, 9.914], [9.452, 6.887, 3.782], [6.219, 7.021, 7.702], [6.356, 9.568, 3.271], [5.566, 0.021, 8.95], [3.889, 0.296, 5.778], [1.977, 3.979, 10.396], [1.312, 8.069, 3.057], [1.982, 3.73, 7.899], [3.429, 1.232, 0.506], [0.221, 1.04, 4.136], [0.695, 3.164, 2.487], [1.542, 1.382, 6.701], [9.373, 3.748, 0.445], [8.984, 5.748, 5.977], [6.669, 7.337, 4.916], [2.48, 1.53, 2.909], [0.216, 1.643, 9.198], [3.286, 7.916, 4.946], [4.189, 5.519, 8.94], [7.044, 2.175, 9.826], [7.002, 4.296, 5.638], [5.692, 0.465, 0.908], [7.098, 4.223, 8.212], [4.597, 2.873, 9.289], [7.233, 6.446, 2.192], [3.939, 9.047, 0.022], [2.675, 0.096, 8.652], [2.77, 5.604, 3.571], [5.752, 5.047, 3.636], [3.203, 6.155, 0.913], [6.962, 2.505, 1.832], [10.433, 9.604, 9.236], [4.194, 5.715, 5.764], [1.525, 7.348, 9.614], [9.16, 0.62, 0.421], [9.484, 0.588, 6.692], [4.186, 3.1, 6.234], [0.672, 9.127, 6.492], [8.904, 9.184, 5.028], [4.104, 3.822, 1.794], [1.366, 6.318, 5.755], [1.162, 0.154, 0.882]], "Si": [[2.542, 0.494, 1.681], [2.801, 6.288, 5.036], [0.046, 0.351, 10.247], [1.227, 2.19, 3.71]]}}, "run_times": ["melt and quench on the learned potential PET-MAD-S 1.6 (with VASP's single points, to correct its pressure), 6 runs (96 to 104 atoms): 4,868 to 7,175 s each on 4 vCPUs (AMD EPYC, Intel Xeon).", "r²SCAN+rVV10 relaxation in VASP, 6 runs (96 to 104 atoms): 299 to 1,200 s each on 16 vCPUs (AMD EPYC).", "r²SCAN response to a field in VASP, 4 runs (96 to 104 atoms): 1,121 to 1,854 s each on 16 vCPUs (AMD EPYC).", "r²SCAN+rVV10 force constants in VASP, 4 runs (96 to 104 atoms): 415 to 844 s each on 16 vCPUs (AMD EPYC, Intel Xeon).", "r²SCAN+rVV10 elastic constants in VASP, 6 runs (96 to 104 atoms): 853 to 1,736 s each on 16 vCPUs (AMD EPYC, Intel Xeon).", "HSE06 levels in VASP, 4 runs (96 to 104 atoms): 128 to 243 s each on 16 vCPUs (AMD EPYC, Intel Xeon).", "r²SCAN optical spectrum in VASP, 4 runs (96 to 104 atoms): 355 to 767 s each on 16 vCPUs (AMD EPYC, Intel Xeon)."]}